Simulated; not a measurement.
{"formula": "Cu3VS4", "space_group": "P-43m", "property": "the optical frequencies, with the atoms that move in each", "method": {"name": "lattice dynamics at Γ, starting from the crystal as relaxed in revPBE+D3", "program": "our DFT code", "run_in": "revPBE+D3", "as_run": ["Our DFT code calculated the vibrations at Γ by perturbation theory in revPBE+D3, for the relaxed crystal."], "in_general": "The harmonic frequencies at the zone centre of the primitive cell are calculated in the ground state's own method and magnetic order, for a metal or an insulator. They leave out the longitudinal shift, anharmonicity and the rest of the zone, so they can't show that a crystal is stable. Against 15 or more crystals' measurements, r²SCAN's and HSE06's highest frequency was typically 2 or 3% off, more if soft. Our DFT code gives the force constants, or VASP the forces on displaced atoms, from which our own scripts take them. The scripts impose the crystal's symmetry and the acoustic sum rule, and find the modes."}, "notes": ["Our DFT code calculated the vibrations at Γ by perturbation theory in revPBE+D3, for the relaxed crystal."], "structure": {"cell": {"a": 5.249}, "sites": [["Cu", "3c", 0, 0.5, 0.5], ["V", "1b", 0.5, 0.5, 0.5], ["S", "4e", 0.2548, 0.2548, 0.2548]], "relaxed_in": "revPBE+D3", "starting_structure": "a measured one from the Crystallography Open Database"}, "values": {"lowest_optical_vibration_at_Γ_in_cm⁻¹": 85, "highest_vibration_at_Γ_without_the_longitudinal_shift_in_cm⁻¹": 439}, "notes_on_the_results": {"notes": ["Optical vibrations at Γ in cm⁻¹, each with the element that has the largest share of its kinetic energy: 85 (×3, 81% Cu), 174 (×3, 89% Cu), 226 (×3, 45% S), 308 (×3, 81% S), 315 (×3, 75% S), 330 (×2, 100% S), 377 (100% S), 439 (×3, 51% V). In a polar crystal these are the transverse frequencies.", "Each element's frequency in cm⁻¹, if one of its atoms moved in every primitive cell, all in step, with the other atoms held, as a root mean square over sites and directions: Cu 183, V 340 and S 308. The root mean square of all the frequencies at Γ, with the three acoustic ones as zero, is 273 cm⁻¹."]}, "run_times": {"this_calculation": ["Our DFT code, revPBE+D3 DFPT Γ-point phonons with their ground state (8 atoms, 256 k-points): 27 s on 16 vCPUs (AMD EPYC)."]}}